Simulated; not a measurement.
{"subject": "Segregation of H as an interstitial to the coincidence interface of tetragonal MoSi2(110) with Ti-terminated TiN(111)", "series": ["Guests as interstitials at the coincidence interface of tetragonal MoSi2(110) with Ti-terminated TiN(111), in which the guest changes", "H as an interstitial at the interfaces of MoSi2 (C11b), in which the other material or the faces that meet changes"], "method": "Plane-wave PAW r²SCAN, at a cutoff of 510 eV, with no spin–orbit coupling, zero-point energy or entropy. The periodic cell has 135 sites and one guest for every 0.71 nm² of the interface, 9.0 Å from its images. Its size is fixed, and its second interface, whose atoms are held, is 13.6 Å away across the MoSi2. The learned potential PET-MAD proposed forms at the interface from 66 starts. r²SCAN relaxed 6 of those forms, mostly the likeliest to be lowest. The perfect crystal, in a cell of 81 sites, was searched likewise. Throughout, the perfect crystal included, the guest is an added atom. It may prefer another sort of site, which isn't compared here. A guest beside a vacancy wasn't tried, and a large one may lie lower there. Nor was it tried on the sites of the TiN or inside that, where it may lie lower. Relaxations ran to 0.015 eV/Å, looser than the program's default, on 6 k-points with a Gaussian smearing of 0.25 eV. Each energy is a single point on 35 k-points, at a smearing of 0.15 eV, with a search for lower electronic states, extrapolated to no smearing. In those the program solves a few k-points and interpolates to the rest, which isn't its default, and the search's trials take a coarser mesh. The other cells' meshes are about as dense. The other methods are such single points on r²SCAN's lowest structures, scaled to their own volume of MoSi2: PBEsol (480 eV, lengths × 0.9978) and RPBE (480 eV, lengths × 1.0101). Neighbours are an element's atoms up to 1.25 times as far as its nearest. A segregation energy is a form's energy less that of the guest's lowest form in the perfect crystal, so a negative one means that the interface binds it. The perfect crystal's lowest form was also relaxed in r²SCAN in a cell of 432 sites. That changes its lowest energy by -0.05 eV in r²SCAN, -0.05 eV in PBEsol and -0.05 eV in RPBE, and the segregation energies count from there. Whether the guest would dissolve or precipitate isn't tested.", "known_errors": "In our tests on 6 cases at interfaces, twice the area moved the lowest segregation energy by 0.04 eV on average (8% of the mean size, and at most 0.11 eV), and the change in the work of separation by 0.07 eV on average (8% of the mean size, and at most 0.18 eV). Harder searches on other potentials found a form over 0.05 eV lower, in the bulk or at the interface, in none of 20 random cases, and on the faces in 4 of 20. None of those tests had a compound wire or SiO2. An added guest in a conducting compound has many forms. In MoSi2 and WSi2 a defect's energy can converge slowly with the cell's size. So a weak binding's sign may differ at a lower coverage. ", "lab_check": "Too few measurements could be compared to pass or fail our segregation energies at interfaces. Against the only one, a loosely measured enthalpy at Al's interface with Al₂O₃, r²SCAN bound the guest too weakly, by 57% of the measured size.", "clean_interface": {"method": "r²SCAN", "surface_cells_of_wire_and_partner": [4, 9], "angle_between_their_shortest_lattice_vectors_deg": 0.1, "wire_strain_percent": 0, "partner_principal_strains_percent": [0.9, 0.6], "wire_thickness_A": 13.6, "partner_thickness_A": 9.6, "wire_atoms_in_a_full_layer": 12, "wire_atoms_added_at_the_interface": 0, "wires_outer_layers": [{"atoms": 12, "spacing_from_the_partners_first_layer_A": 2.34}], "pairs_across_the_interface": {"Mo-N": {"shortest_A": 3.6}, "Mo-Ti": {"shortest_A": 2.52, "within_3.77_A": {"pairs_per_nm2": 24.0, "mean_A": 3.26}}, "Si-N": {"shortest_A": 3.49}, "Si-Ti": {"shortest_A": 2.47, "within_3.25_A": {"pairs_per_nm2": 19.8, "mean_A": 2.66}}}, "work_of_separation_J_m2": 4.33, "work_of_parting_one_layer_within_the_wire_J_m2": 3.93, "found_by": "learned potentials' searches over translations and the number of the wire's formula units, with the lowest forms relaxed in r²SCAN. The orientation and termination were chosen, and the interface was kept sharp."}, "in_the_perfect_crystal": [{"form": "interstitial", "r²SCAN": {"nearest_site_of_the_clean_cell_A": 1.65, "guest_to_neighbours_A": {"Si": [1.8, 1.8], "Mo": [1.84, 1.84]}, "guest_Voronoi_volume_A3": 7.6, "largest_move_of_the_host_A": 0.15, "guest_Bader_charge_e": -0.62}}], "at_the_interface": [{"form": "interstitial, 0.4 Å from the plane, towards the TiN", "such_places_per_nm2": 2.82, "r²SCAN": {"nearest_site_of_the_clean_cell_A": 1.79, "guest_to_neighbours_A": {"Mo": [1.81], "Ti": [1.9, 1.9, 1.96], "N": [2.5, 2.61, 2.62]}, "guest_Voronoi_volume_A3": 8.9, "largest_move_of_the_host_A": 0.06, "guest_Bader_charge_e": -0.61, "segregation_energy_eV": -1.34}}, {"form": "interstitial, 0.4 Å from the plane, towards the TiN", "such_places_per_nm2": 1.41, "r²SCAN": {"nearest_site_of_the_clean_cell_A": 1.8, "guest_to_neighbours_A": {"Mo": [1.82], "Ti": [1.9, 1.9, 1.99], "N": [2.5, 2.62, 2.62]}, "guest_Voronoi_volume_A3": 9.0, "largest_move_of_the_host_A": 0.05, "guest_Bader_charge_e": -0.61, "segregation_energy_eV": -1.33}}, {"form": "interstitial, 0.3 Å from the plane, towards the TiN", "such_places_per_nm2": 2.82, "r²SCAN": {"nearest_site_of_the_clean_cell_A": 1.69, "guest_to_neighbours_A": {"Mo": [1.73], "Ti": [1.93, 1.94, 2.02], "N": [2.06]}, "guest_Voronoi_volume_A3": 8.6, "largest_move_of_the_host_A": 0.07, "guest_Bader_charge_e": -0.57, "segregation_energy_eV": -0.92}}, {"form": "interstitial, 0.3 Å from the plane, towards the TiN", "such_places_per_nm2": 1.41, "r²SCAN": {"nearest_site_of_the_clean_cell_A": 1.69, "guest_to_neighbours_A": {"Mo": [1.73], "Ti": [1.92, 1.92, 2.07], "N": [2.06]}, "guest_Voronoi_volume_A3": 8.7, "largest_move_of_the_host_A": 0.07, "guest_Bader_charge_e": -0.57, "segregation_energy_eV": -0.91}}, {"form": "interstitial, 0.5 Å from the plane, towards the TiN", "such_places_per_nm2": 2.82, "r²SCAN": {"nearest_site_of_the_clean_cell_A": 1.76, "guest_to_neighbours_A": {"Ti": [1.82, 1.83, 1.89], "Si": [1.93], "N": [2.49, 2.5, 2.52]}, "guest_Voronoi_volume_A3": 8.7, "largest_move_of_the_host_A": 0.17, "guest_Bader_charge_e": -0.65, "segregation_energy_eV": -0.9}}, {"form": "interstitial, 0.3 Å from the plane, towards the TiN", "such_places_per_nm2": 1.41, "r²SCAN": {"nearest_site_of_the_clean_cell_A": 1.83, "guest_to_neighbours_A": {"Ti": [1.89, 1.99, 1.99], "Si": [1.97], "Mo": [2.04]}, "guest_Voronoi_volume_A3": 8.9, "largest_move_of_the_host_A": 0.14, "guest_Bader_charge_e": -0.63, "segregation_energy_eV": -0.85}}], "lowest_form": {"segregation_energy_eV": {"r²SCAN": -1.34, "PBEsol": -1.26, "RPBE": -1.23}, "agreement": "The methods agree on the sign. In r²SCAN, PBEsol and RPBE the interface binds the guest. They span 0.11 eV, or 8% of the largest."}, "cohesion": {"method": "The cell is parted between its two materials by 13 Å of vacuum, with a dipole correction, and relaxed. The change in the work of separation is the guest's energy on the faces less that in its lowest form at the interface (Rice and Wang's measure), so a positive one strengthens it and a negative one embrittles it. This is ideal brittle parting, with no plasticity, and it matters only as far as the guest gathers there. r²SCAN relaxed 4 of the potential's forms on the faces. The two materials stay joined at the cell's second interface.", "lab_check": "This sort missed its lab check, of the sign of a guest's effect on adhesion. With the guest in the lowest form that counted on either face, r²SCAN (in some cases r²SCAN+rVV10) had the right sign in 12 of 13 cases where it lowers a measured adhesion, and in 6 of 11 where it raises one (3 of 11 before we found values on oxides' faces unsound, and stopped counting them). With the guest kept on the wire's face those were 9 of 13 and 9 of 11. Most of the measurements are loose, and a bare face can be far more reactive than a real one.", "doubts": ["Some of these results are doubtful; see the notes after them."], "with_the_guest_on_the_face_of_the_wire": {"form": "added, 1.7 Å beyond the outermost plane of the face of MoSi2", "r²SCAN": {"guest_to_neighbours_A": {"Mo": [1.75]}, "largest_move_of_the_host_A": 0.05, "guest_Bader_charge_e": -0.36, "change_in_work_function_eV": 0.37, "segregation_energy_eV": -1.54}, "change_in_work_of_separation_eV_per_guest": {"r²SCAN": -0.19, "PBEsol": -0.12, "RPBE": -0.21}, "at_this_coverage": {"r²SCAN": {"J_m2": -0.04, "percent_of_the_clean_work": -1.0}}, "agreement": "The methods agree on the sign. In r²SCAN, PBEsol and RPBE it lowers the work of this parting, which isn't the easiest. They span 0.09 eV, or 43% of the largest."}, "with_the_guest_on_the_face_of_the_other_material": {"form": "added, 1.0 Å beyond the outermost plane of the face of TiN", "r²SCAN": {"guest_to_neighbours_A": {"Ti": [1.99, 1.99, 1.99], "N": [2.72, 2.72, 2.72]}, "largest_move_of_the_host_A": 0.02, "guest_Bader_charge_e": -0.73, "change_in_work_function_eV": -0.04, "segregation_energy_eV": -2.57}, "change_in_work_of_separation_eV_per_guest": {"r²SCAN": -1.23, "PBEsol": -1.14, "RPBE": -1.2}, "at_this_coverage": {"r²SCAN": {"J_m2": -0.28, "percent_of_the_clean_work": -6.4}}, "agreement": "The methods agree on the sign. In r²SCAN, PBEsol and RPBE it lowers the work of separation of the interface. They span 0.09 eV, or 7% of the largest."}, "notes_on_the_results": {"doubts": ["In r²SCAN, PBEsol and RPBE, on the faces, the cell without the guest is magnetic, and the guest can change its moments.", "The clean MoSi2 parts more easily within itself, so this isn't where the joint would break, and its own atoms may also gain by staying on the other face."]}}, "structure": {"about": "The lowest form at the interface, relaxed in r²SCAN, in Å, from the guest outwards. The interface is normal to z.", "cell": [[9.035, 0.0, 0.0], [4.496, 7.837, 0.0], [1.122, 0.65, 23.159]], "atoms": "H 0.00 0.00 0.00; Mo -0.65 0.37 -1.65; Ti -1.44 -0.98 0.75; Ti 0.11 1.74 0.76; Ti 1.58 -0.94 0.68; N -1.42 0.82 1.88; N 1.59 0.82 1.90; N 0.09 -1.80 1.90; Si 1.66 -0.95 -1.82; Si 1.63 1.68 -1.53; Si -0.64 -2.24 -1.54; Ti 0.09 -0.05 3.07; Si -0.74 2.94 -1.47; Si -2.95 -0.86 -1.47; Ti -2.93 1.70 0.64; Ti 3.08 1.71 0.78; Ti 0.06 -3.53 0.74; Si -2.94 1.67 -1.83; N -2.93 -1.78 1.95; N 0.06 3.43 1.96; Si 0.47 1.03 -3.85; N 3.11 -1.80 1.89; Mo 3.85 0.37 -1.65; Mo 0.46 -1.59 -3.87; Mo 1.61 -3.54 -1.63; Si -1.79 -0.29 -3.85; Ti -1.43 2.56 3.10; Ti -2.93 -0.05 3.11; Ti 1.58 2.54 3.14; Ti -1.40 -2.66 3.14; Ti 3.09 -0.05 3.07; Ti 1.60 -2.67 3.05; Ti -4.42 -0.94 0.78; N 0.06 1.69 4.35; N -1.43 -0.91 4.35; N 1.59 -0.93 4.30; Ti -2.91 -3.53 0.97; Si 2.75 -0.26 -3.90; Mo -2.90 -3.55 -1.56; Mo -1.78 2.34 -3.87; N 3.10 3.42 1.95; N 4.60 0.82 1.88; Si 3.90 2.92 -1.47; Si -1.79 -2.90 -3.80; Mo 2.72 2.34 -3.83; Si 0.47 3.65 -3.78; N -2.93 1.69 4.35; N 3.11 1.69 4.35; N 0.10 -3.55 4.35; Mo -4.04 -1.59 -3.83; Si -5.17 -2.20 -1.50; Ti -1.42 0.82 5.59; Ti 1.59 0.83 5.55; Ti 0.07 -1.81 5.55; Ti -4.44 -2.66 3.14; Ti 4.60 2.56 3.10; Mo -0.66 0.38 -6.11; N -4.42 -0.91 4.35; N -2.91 -3.54 4.39; Si 4.96 1.01 -3.90; Si 1.58 -0.94 -6.13; Si 1.61 1.70 -6.10; Si -0.64 -2.23 -6.12; Ti 0.09 3.43 5.63; Ti -2.92 -1.80 5.64; Ti 3.12 -1.80 5.55; N 0.07 -0.05 6.74; Si -0.67 2.99 -6.11; Si -2.93 -0.95 -6.11; Ti -5.90 -3.54 0.74; Si -2.91 1.69 -6.12; Mo 3.86 0.37 -6.12; N 6.10 3.43 1.87; Mo 1.61 -3.54 -6.11; Si 4.98 3.64 -3.83; Ti 3.08 3.43 5.64; Ti 4.60 0.82 5.60; N -1.43 2.55 6.80; N -2.92 -0.06 6.82; N 3.11 -0.05 6.74; N 1.60 -2.69 6.74; N 1.59 2.55 6.80; N -1.40 -2.66 6.80; Mo -2.91 -3.54 -6.10; Si 3.83 2.99 -6.11; Si -6.30 -2.90 -3.84; Ti 1.59 -0.93 7.71; Ti 0.09 1.66 7.91; Ti -1.38 -0.93 7.96; N -5.94 -3.55 4.34; Si -5.15 -2.23 -6.10; Si 0.46 1.02 -8.38; N -4.43 -2.66 6.80; Mo 0.47 -1.58 -8.38; Si -1.77 -0.27 -8.38; N 4.60 2.56 6.82; Ti 3.08 1.66 7.95; Ti 0.11 -3.51 7.96; Ti -2.94 1.68 8.04; Si 2.73 -0.28 -8.37; Mo -1.79 2.34 -8.36; Ti 6.10 3.43 5.59; Si -1.79 -2.89 -8.36; Mo 2.72 2.34 -8.37; Si 0.48 3.66 -8.36; Ti -4.46 -0.93 7.95; Ti -2.90 -3.53 8.01; Si -4.07 1.02 -8.37; Mo -4.04 -1.58 -8.37; Si -0.71 0.44 10.16; Mo 1.59 -0.93 10.24; Si 4.99 3.66 -8.38; Si 1.56 1.71 10.19; Si -0.70 -2.25 10.20; Ti -5.94 -3.52 7.91; Mo -0.66 0.37 -10.65; Mo -2.92 -0.93 10.31; Mo -0.67 3.00 10.33; Si 1.59 -0.93 -10.70; Si -6.32 -2.89 -8.38; Si 1.60 1.69 -10.65; Si 1.63 -3.61 10.16; Si 3.92 0.42 10.17; Si -0.64 -2.23 -10.70; Si -0.69 2.98 -10.59; Si -2.91 1.69 10.51; Si -2.92 -0.93 -10.65; Si -2.90 1.70 -10.58; Mo 3.84 0.37 -10.61; Mo 1.60 -3.53 -10.65; Mo 3.84 2.99 10.31; Si -2.93 -3.55 10.49; Mo -2.89 -3.53 -10.61; Si -5.17 -2.27 10.19; Si 3.84 2.99 -10.65; Si -5.17 -2.23 -10.65"}, "run_times": ["relaxations with the learned potential PET-MAD, which propose the guest's sites, 3 runs (81 to 135 atoms): 61 to 125 s each on 16 vCPUs (Intel Xeon).", "r²SCAN relaxation, 14 runs (81 to 136 atoms): 67 to 318 s each on 8 vCPUs (AMD EPYC, Intel Xeon).", "r²SCAN single point, with a search for lower electronic states, in the DFT code, 4 runs (81 to 82 atoms): 295 to 420 s each on 8 vCPUs (AMD EPYC).", "PBEsol stresses of the perfect crystal, for its lattice, in the DFT code (3 atoms): 20 s on 16 vCPUs (AMD EPYC).", "PBEsol single point, with a search for lower electronic states, in the DFT code, 4 runs (81 to 82 atoms): 134 to 259 s each on 8 vCPUs (AMD EPYC, Intel Xeon).", "RPBE stresses of the perfect crystal, for its lattice, in the DFT code (3 atoms): 19 s on 16 vCPUs (AMD EPYC).", "RPBE single point, with a search for lower electronic states, in the DFT code, 4 runs (81 to 82 atoms): 167 to 208 s each on 8 vCPUs (AMD EPYC, Intel Xeon).", "r²SCAN single point, with a search for lower electronic states, in the DFT code, 10 runs (135 to 136 atoms): 33 to 141 s each on one H200.", "PBEsol single point, with a search for lower electronic states, in the DFT code, 5 runs (135 to 136 atoms): 19 to 64 s each on one H200.", "RPBE single point, with a search for lower electronic states, in the DFT code, 3 runs (136 atoms): 27 to 52 s each on one H200.", "RPBE single point, with a search for lower electronic states, in the DFT code, 4 runs (135 to 433 atoms): 21 to 44 s each on one H100.", "r²SCAN relaxation, 3 runs (135 to 136 atoms): 44 to 50 s each on one H200.", "r²SCAN relaxation, 3 runs (136 atoms): 628 to 2,291 s each on 16 vCPUs (Intel Xeon).", "rev-vdW-DF2 stresses of the perfect crystal, for its lattice, in the DFT code (3 atoms): 36 s on 16 vCPUs (Intel Xeon).", "rev-vdW-DF2 single point, with a search for lower electronic states, in the DFT code, 2 runs (81 to 82 atoms): 142 to 155 s each on 8 vCPUs (AMD EPYC).", "r²SCAN relaxation (433 atoms): 17 s on one H100.", "r²SCAN single point, with a search for lower electronic states, in the DFT code, 2 runs (432 to 433 atoms): 56 to 74 s each on one H100.", "PBEsol single point, with a search for lower electronic states, in the DFT code, 2 runs (432 to 433 atoms): 26 to 38 s each on one H100.", "rev-vdW-DF2 single point, with a search for lower electronic states, in the DFT code, 2 runs (432 to 433 atoms): 31 to 55 s each on one H100."]}